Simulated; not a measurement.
{"formula": "K2PbSnSb2", "space_group": "P3m1", "property": "effective masses", "method": {"name": "r²SCAN+rVV10 without spin–orbit coupling or phonons, as the bare bands' conductivity masses, averaged over each edge's carriers at 300 K", "program": "The DFT code and BoltzTraP2 26.3.1", "known_error": "Our tests don't cover masses that fail their checks, or that are from a gap under 0.1 eV."}, "notes": ["The remaining notes are on the crystal's structure and ground state.", "Without spin–orbit coupling, the gap in r²SCAN+rVV10 of a compound of Pb, Bi or Po can be far wider than the real one, as it is in PbTe and Bi₂Te₃."], "caution": "Some of these results are doubtful; see the notes after them.", "structure": {"cell": {"a": 5.586, "c": 7.232}, "sites": [["K", "1a", 0, 0, 0], ["K", "1a", 0, 0, 0.4946], ["Pb", "1b", "1/3", "2/3", 0.7117], ["Sn", "1c", "2/3", "1/3", 0.2102], ["Sb", "1b", "1/3", "2/3", 0.2707], ["Sb", "1c", "2/3", "1/3", 0.7869]], "relaxed_in": "r²SCAN+rVV10", "starting_structure": "a calculated one from the Open Quantum Materials Database"}, "values": {"electron_mass_mₑ": null, "hole_mass_mₑ": null}, "ground_state": {"method": "r²SCAN+rVV10", "program": "dft", "energy_above_hull_meV_per_atom": 93, "magnetic_order": "none"}, "notes_on_the_results": {"notes": ["Carrier masses, by BoltzTraP2 on the DFT code's bands in r²SCAN+rVV10 without spin–orbit coupling, whose gap is 0.07 eV. They are averaged over the carriers in all of a band edge's valleys at 300 K, with one relaxation time. Below, k is in the reciprocal axes of the conventional cell. The figures in these notes are only a guide, and aren't given as values.", "Electrons, whose edge lies at a point near k = (0.13, 0.13, 0): 0.47 mₑ in the ab plane and 1.04 along c, with a harmonic mean of 0.57. Their density-of-states mass, with all bands and valleys, is 2.02 mₑ. At the edge's own wavevector, the next band lies 0.78 eV higher. Among the states within 0.1 eV of the edge, that vertical distance falls to about 0.20 eV.", "Holes, whose edge lies at a point near k = (0.33, 0.33, 0.33): 0.21 mₑ in the ab plane and 4.95 along c, with a harmonic mean of 0.30. Their density-of-states mass, with all bands and valleys, is 1.03 mₑ. At the edge's own wavevector, the next band lies 0.44 eV lower. Among the states within 0.1 eV of the edge, that vertical distance falls to about 0.31 eV.", "With a gap under 0.1 eV the masses are unsure, since a slight error in the levels could close it, or change a light mass greatly.", "The remaining notes are on the crystal's structure and ground state.", "Spin–orbit coupling takes the ground state's density of states at the Fermi level from 0.00 to 0.13 per eV per atom."]}, "run_times": {"this_property": ["r²SCAN+rVV10 single point with band energies, 2 runs (6 atoms, 144 k-points): 10 s (bands at 2 k-points) and 14 s (bands at 38 k-points) on 4 vCPUs (Intel Xeon).", "r²SCAN+rVV10 single point with band energies, 5 runs (6 atoms, 144 k-points): from 8 s (bands at 320 k-points) to 11 s (bands at 255 k-points) on 16 vCPUs, summing to 47 s.", "BoltzTraP2, band interpolation and Boltzmann transport (6 atoms, 4 bands, 726 irreducible k-points): 27 s on 4 vCPUs (AMD EPYC).", "Together these used 16 vCPU-minutes."]}}